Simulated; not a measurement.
{"formula": "CrIr2Zn2", "space_group": "I4/mmm", "property": "relaxed structure and formation energy", "method": {"name": "r²SCAN", "program": "our DFT code", "known_error": "On magnetic metals in our tests, it missed measured formation enthalpies by 0.08 eV per atom and volumes by 2% on average. Its competing phases and elements may have used any of our builds. Put on one zero, their energies agreed within 0.13 meV per atom in nine of ten, but about one magnetic run in fifty ended in another state."}, "notes": ["A learned potential took the relaxation's first steps, and DFT finished it. No distortion of lower symmetry was looked for, except any that an order of spins or orbitals brings, so the crystal may be unstable against one.", "The values with spin–orbit coupling rest on a further run, with no atom moved and the spins started along c. All the others leave it out. In our tests on six compounds, our DFT code and VASP differed by 0.01 eV per atom on average in the coupling's effect on the formation energy.", "The hull is built from a list of measured and predicted phases of these elements, in the same method. Most of those were relaxed by a learned potential and then loosely by DFT, which in a few left the potential's cell as it was.", "In our tests the cohesive energies of 22 transition metals missed by 0.4 eV per atom on average, and a compound carries its elements' errors in proportion.", "The states at the Fermi level are averaged over about 0.1 eV.", "The formation energy is relative to antiferromagnetic bcc Cr, fcc Ir and hcp Zn.", "Our list of phases has no other structure of this formula, so none was compared.", "r²SCAN puts the magnetic metals Cr, Fe and Co too low in energy beside many of their compounds, so one that has been made can seem unstable, most of all where that element is among its competing phases. In our tests, the formation energies of CoSb, Co₂P, Zr₂Co, HfCo₂, FeGe, FeSi and Cr₃Si lay about 0.1 to 0.2 eV per atom above measured ones, but those of Pt's alloys with Cr or Fe (CrPt₃, FePt, FePt₃ and Fe₃Pt) lay about as far below.", "r²SCAN can give a metal moments that are too large, or that the real one lacks, and can choose the wrong order."], "caution": "Some of these results are doubtful; see the notes after them.", "values": {"formation_energy_eV_per_atom": -0.237, "energy_above_hull_meV_per_atom": 46, "cohesive_energy_eV_per_atom": 4.37, "band_gap_eV": 0.0, "states_at_fermi_level_per_eV_per_atom": 0.31, "unenhanced_sommerfeld_coefficient_mJ_per_K2_per_mol_of_atoms": 0.72, "density_g_per_cm3": 13.91, "volume_Å3_per_atom": 13.55, "magnetic_order": "antiferromagnetic", "kind_of_order_is_decided_in_this_method": true, "net_moment_μB_per_formula_unit": 0.0, "formation_energy_with_spin_orbit_eV_per_atom": -0.225, "band_gap_with_spin_orbit_eV": 0.0, "states_at_fermi_level_with_spin_orbit_per_eV_per_atom": 0.31, "dimensions_of_bonding": 3, "is_polar": false, "nearest_neighbours_Å": {"Zn–Zn": 2.58, "Cr–Ir": 2.6}, "neighbours": {"Cr": "8 Ir at 2.60 Å and 4 Cr at 2.96 Å", "Ir": "4 Cr at 2.60 Å, 4 Zn at 2.61 Å and 5 Ir (4 at 2.96 and 1 at 3.09 Å) [1 more Zn at 3.07 Å]", "Zn": "8 Zn (4 at 2.58 and 4 at 2.96 Å) and 4 Ir at 2.61 Å"}, "shortest_distances_of_other_pairs_Å": {"Cr–Zn": 3.1}, "lowest_mixture_of_other_formulas": [{"formula": "Ir4Zn9", "space_group": "I4/mmm", "share_of_atoms": 0.52, "formation_energy_eV_per_atom": -0.305, "structure_is_from": "our own calculations"}, {"formula": "CrIr", "space_group": "Pmma", "share_of_atoms": 0.32, "formation_energy_eV_per_atom": -0.249, "structure_is_by_analogy": true}, {"formula": "CrIr2Zn", "space_group": "Fm-3m", "share_of_atoms": 0.16, "formation_energy_eV_per_atom": -0.274, "structure_is_by_analogy": true}], "energy_above_that_mixture_meV_per_atom": 46}, "structure": {"cell": {"a": 2.964, "c": 15.418}, "sites": [["Cr", "2a", 0, 0, 0], ["Ir", "4e", 0, 0, 0.3999], ["Zn", "4e", 0, 0, 0.2011]], "relaxed_in": "r²SCAN", "before_relaxation": {"source": "a calculated one from the Alexandria database", "space_group": "I4/mmm", "cell": {"a": 2.766, "c": 18.202}, "sites": [["Cr", "2a", 0, 0, 0], ["Ir", "4e", 0, 0, 0.4069], ["Zn", "4e", 0, 0, 0.1952]]}}, "notes_on_the_results": {"notes": ["The crystal's relaxation moved far from the starting structure."]}, "run_times": {"relaxation_and_ground_state": ["The learned potential PET-OMat, first guess at the structure, which DFT may not use (5 atoms): 8 s on 4 vCPUs (AMD EPYC).", "Our DFT code, r²SCAN single point, 12 runs: from 7 s (5 atoms, 128 k-points, spin-polarised) to 17 s (5 atoms, 1,600 k-points, spin-polarised) on 4 vCPUs (AMD EPYC), summing to 2.2 min.", "Our DFT code, r²SCAN single point, 6 runs (spin-polarised): from 9 s (10 atoms, 400 k-points, light settings) to 23 s (20 atoms, 288 k-points, light settings) on 16 vCPUs (AMD EPYC), summing to 85 s.", "Our DFT code, r²SCAN relaxation (5 atoms, 512 k-points, spin-polarised, 11 steps): 33 s on 4 vCPUs (AMD EPYC).", "Our DFT code, r²SCAN relaxation, 2 runs (spin-polarised): 9 s (5 atoms, 675 k-points, 5 steps) and 20 s (10 atoms, 280 k-points, 7 steps) on 16 vCPUs (AMD EPYC).", "Our DFT code, r²SCAN single point with band energies (10 atoms, 672 k-points, bands at 302 k-points, spin-polarised): 24 s on 16 vCPUs (AMD EPYC).", "Our DFT code, r²SCAN single point with density of states (10 atoms, 189 k-points, 1,512-point k-mesh for the density of states, spin-polarised): 11 s on 16 vCPUs (AMD EPYC).", "Our DFT code, r²SCAN+SOC single point with density of states (10 atoms, 189 k-points, 1,512-point k-mesh for the density of states): 60 s on 16 vCPUs (AMD EPYC).", "Together these used 67 vCPU-minutes."]}}